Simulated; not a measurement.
{"step": "Ir(Me-amd)(CO)2* → Ir(Me-amd)(CO)* + CO*", "abbreviations": {"Me-amd": "N,N'-dimethylacetamidinate, C4H9N2"}, "face": "IrAl(110)", "about": "Part of a network of reactions for the thermal atomic layer deposition of IrAl on itself. The slab was cut from the crystal at rev-vdW-DF2's lattice (a = 3.006 Å), and is 6.5 Å thick, with its lowest 50% of atoms held and Al and Ir outermost. In rev-vdW-DF2 it had the lowest surface energy, by only 1 to 3%, of 8 endings of 5 low-index faces that aren't polar, each in its smallest cell, at chemical potentials midway between those of the film's equilibria with its two neighbouring solids. In rev-vdW-DF2's tests of this slab with Cl, CO and an adatom, a finer k-mesh than the energies' moved an energy of adsorption by up to 0.04 eV (2.2%), a wider cell (where the site was the same) by 0.02 eV (1.0%), and more held layers by 0.08 eV (4.1%), where the percentages are of those energies' mean size.", "method": "Plane-wave PAW DFT in our DFT code. rev-vdW-DF2 made the structures and vibrations, from starts that learned potentials proposed, and r²SCAN+rVV10, optB88-vdW and RPBE are single points on those structures. optB88-vdW is close kin to rev-vdW-DF2, so their agreement shows little, and RPBE has no dispersion, so it binds large fragments too weakly. A star marks what is adsorbed. Each fragment is alone in its cell on a clean face, where a film that grows is crowded and rough. Energies are electronic, with no zero-point energy unless they say so. The slab is Al56Ir56, with its lowest 56 atoms held, in a cell of 1.79 nm² by 25 Å, with a dipole correction. Its k-mesh is 2×2 shifted for structures and 2×2 shifted for energies, which are extrapolated from a Gaussian smearing of 0.2 eV. Each energy had a search for lower electronic states. rev-vdW-DF2's also tested for a magnet, and the other methods have spin only where it found one. Wavenumbers are with the slab held still, so by the reduced mass the stretch of a bond to one of its atoms is too low, by up to about half where that atom is much the lighter. Reactants and products are each at their lowest found, and apart, from runs that aren't among those timed here. For a metal complex that any cycle doses, a whole silane, H2, O2, O3 and N2O, that is only among the forms in which it lands from the gas. Free molecules and solids were relaxed in rev-vdW-DF2 too, in cells and meshes of their own, and each method has one cutoff for them and the slab. Atoms count as bonded within 1.22 times the sum of their covalent radii plus 0.1 Å, and hollows of different stacking aren't told apart.", "search": "The learned potential PET-MAD began 18 scans and 40 guesses with the bonds half made, and refined the lowest, which it also tried at 24 other places. Another learned potential climbed from 32 copies of the lowest tops. DFT tried 2 of the lowest paths, and a lower one may exist. Moves between sites and conformers are taken to be faster than the step. One calculator jumped between all these structures, which is the likely cause of any warning on its trajectory's energy.", "known_errors": ["Against 15 barriers of small molecules on Ru, Rh, Ir and NiAl, derived from measurements (three are those of functionals that match molecular beams, one of them RPBE), the mean absolute error was 0.41 eV (46% of the mean size) in rev-vdW-DF2, 0.50 (55%) in r²SCAN+rVV10, 0.35 (39%) in optB88-vdW and 0.16 (18%) in RPBE. On average rev-vdW-DF2 put the 7 from the gas 0.56 eV (77%) too low, the 5 splittings on the surface 0.29 eV (31%) too low and the 3 recombinations 0.28 eV (22%) too high. In rev-vdW-DF2, 29 differences between them of over 0.2 eV (0.87 on average) were 58% off, and 86% had the right sign. So rev-vdW-DF2 missed our pass mark (0.2 eV and 25%, with differences under 50% off and 85% right in sign). RPBE met it. Trends between faces are barely tested. No measured case had a halogen, a precursor or a large ligand, or was on Mo or a silicide.", "In all 26 whole reactions that were checked against tabulated enthalpies (of metal halides, carbonyls and RuO₄), all four methods put the way from the gaseous precursor to the film too far uphill, by a mean 1.6 to 1.9 eV a molecule (47% to 57% of the mean size). Their spread doesn't show this error, and how it's shared among the steps is unknown.", "A random 162 steps were searched again on PET-MAD alone, about three times as hard and from another seed. In rev-vdW-DF2 its top was over 0.1 eV lower (about 14% of a typical barrier) in 24, and that much higher in 11. Only 10 of the lower ones were converged saddles that lead to the products, and those were at most 0.5 eV lower.", "As a test of the program alone, VASP made r²SCAN+rVV10 single points on the same structures for 1099 steps of smaller fragments without spin. Its barriers differed from our DFT code's by a mean 0.004 eV (0.6% of their mean size), and by at most 0.03."], "outcome": "The top is a saddle that was converged on DFT's forces, with a negative curvature along its mode. DFT relaxations from its two sides gave the structures before and after it. Those could stop at 0.05 eV/Å, so either may be a shelf and no true minimum.", "top_above_the_reactants_eV": {"rev-vdW-DF2": 0.4, "r²SCAN+rVV10": 0.37, "optB88-vdW": 0.44, "RPBE": 0.01, "range": "0.43 eV, 141% of their mean size (0.07 eV without RPBE)"}, "top_above_the_free_molecule_eV": {"rev-vdW-DF2": -2.64, "r²SCAN+rVV10": -3.11, "optB88-vdW": -2.6, "RPBE": -0.92, "range": "2.19 eV, 94% of their mean size (0.51 eV without RPBE)", "signs": "agree"}, "reaction_energy_eV": {"rev-vdW-DF2": -0.78, "r²SCAN+rVV10": -0.95, "optB88-vdW": -0.71, "RPBE": -0.84, "range": "0.24 eV, 29% of their mean size (0.24 eV without RPBE)", "signs": "agree"}, "rates": {"about": "By transition-state theory, at kT/h over the highest in free energy of the top and the two sides, with no tunnelling, diffusion or count of equivalent paths. Where two fragments meet, a constant is per site, and is to be multiplied by both coverages. The adsorbate's atoms vibrate harmonically on a rigid slab, with imaginary modes and those under 50 cm⁻¹ raised to that, which understates the entropy of what is loosely bound.", "°C": [200, 300, 400], "forward": {"rev-vdW-DF2_zero_point_change_to_the_top_eV": -0.07, "rev-vdW-DF2_prefactor_over_the_top_at_300_°C_per_s": "3.6e+13", "log10_rate_constant_per_s": {"rev-vdW-DF2": [9.9, 10.6, 11.1], "r²SCAN+rVV10": [10.2, 10.9, 11.3], "optB88-vdW": [9.5, 10.2, 10.8], "RPBE": [13.0, 13.1, 13.1], "range": [3.5, 2.9, 2.3], "range_without_RPBE": [0.7, 0.7, 0.5]}}, "backward": {"rev-vdW-DF2_zero_point_change_to_the_top_eV": -0.06, "rev-vdW-DF2_prefactor_over_the_top_at_300_°C_per_s": "1.5e+13", "log10_rate_constant_per_s": {"rev-vdW-DF2": [1.1, 3.3, 4.8], "r²SCAN+rVV10": [-0.3, 2.1, 3.8], "optB88-vdW": [1.5, 3.6, 5.0], "RPBE": [3.7, 5.3, 6.5], "range": [4.0, 3.2, 2.7], "range_without_RPBE": [1.8, 1.5, 1.2]}}, "from_the_gas": {"about": "Of an ideal gas that is trapped at every collision, and then either leaves or takes this step, on 15 sites a nm².", "collisions_per_site_and_s_at_10_Pa": [4400.0, 4000.0, 3700.0], "log10_chance_per_collision": {"rev-vdW-DF2": [0.0, 0.0, 0.0], "r²SCAN+rVV10": [0.0, 0.0, 0.0], "optB88-vdW": [0.0, 0.0, 0.0], "RPBE": [0.0, -0.5, -1.4], "range": [0.0, 0.5, 1.4], "range_without_RPBE": [0.0, 0.0, 0.0]}}}, "in_rev-vdW-DF2": {"apart": {"Ir(Me-amd)(CO)2*": "Ir to 1 Al and 2 Ir; N to 1 Ir; N to 1 Al; C to 1 Ir", "Ir(Me-amd)(CO)*": "Ir to 2 Al and 2 Ir; N to 1 Ir (×2)", "CO*": "C to 1 Ir"}, "along_the_path": {"before": {"eV_against_the_top_on_the_structures_mesh": -0.38, "parting_Ir1–C17_Å": 2.06, "bonded": "Ir to 1 Al and 2 Ir; C to 1 Ir (×2)"}, "top": {"eV_against_the_top_on_the_structures_mesh": 0.0, "parting_Ir1–C17_Å": 2.87, "bonded": "Ir to 2 Al and 1 Ir; C to 1 Ir (×2)"}, "after": {"eV_against_the_top_on_the_structures_mesh": -0.28, "parting_Ir1–C17_Å": 3.76, "bonded": "Ir to 2 Al and 1 Ir; C to 1 Ir (×2)"}}, "at_the_top": {"bonds_to_the_slab_Å": {"Ir1–Al(s)": [2.43, 3.12], "Ir1–Ir(s)": [2.69], "C17–Ir(s)": [1.87], "C19–Ir(s)": [2.02]}, "own_bonds_Å": {"Ir1–N6": 2.04, "C2–N6": 1.44, "N6–C7": 1.34, "C7–C8": 1.49, "Ir1–N12": 2.07, "C7–N12": 1.33, "N12–C13": 1.44, "C17–O18": 1.16, "Ir1–C19": 1.98, "C19–O20": 1.19}, "bader_charge_e": -0.71, "bader_charges_e": {"Ir1": 0.06, "C2": 0.35, "N6": -1.08, "C7": 1.02, "C8": 0.02, "N12": -1.11, "C13": 0.36, "C17": 0.88, "O18": -1.11, "C19": 0.76, "O20": -1.1}, "work_function_eV": {"clean": 5.18, "with_it": 4.62}, "d_band_centre_of_the_bonded_atoms_when_clean_eV": -1.7, "largest_move_of_a_slab_atom_Å": 0.32, "wavenumbers_cm-1": "30i 34 52 64 67 77 80 98 102 121 135 155 170 187 212 226 231 252 322 375 393 430 448 471 476 519 529 558 582 789 914 1003 1056 1073 1081 1120 1139 1217 1347 1367 1388 1402 1413 1415 1426 1434 1439 1495 1524 1759 1949 2762 2827 2934 2958 2961 3007 3008 3009 3051", "structure_Å": "Ir1 0.00 0.00 1.97; C2 -1.38 -2.49 3.42; H3 -1.34 -3.00 4.40; H4 -2.38 -2.05 3.31; H5 -1.24 -3.25 2.63; N6 -0.39 -1.45 3.36; C7 0.89 -1.54 3.76; C8 1.46 -2.68 4.54; H9 1.67 -3.52 3.85; H10 2.40 -2.40 5.02; H11 0.76 -3.03 5.30; N12 1.53 -0.48 3.28; C13 2.95 -0.25 3.31; H14 3.15 0.83 3.29; H15 3.41 -0.67 4.21; H16 3.44 -0.70 2.41; C17 1.08 2.66 1.93; O18 1.18 2.97 3.04; C19 -1.74 0.94 1.91; O20 -2.46 1.34 2.76; Al(s) 1.12 -0.32 -0.16; Al(s) -1.41 -1.93 -0.03; Ir(s) -1.55 0.74 -0.09; Ir(s) 1.04 2.35 0.08"}}, "notes": ["Whatever has over nine atoms other than H is in a wider cell than the rest. Each energy is taken against its own cell's clean slab."], "run_times": ["a search for a fragment's poses with the learned potential PET-MAD (132 atoms): 4,025 s on 16 vCPUs (Intel Xeon).", "a search for a step's saddles with the learned potential PET-MAD (132 atoms): 1,533 s on 16 vCPUs (Intel Xeon).", "rev-vdW-DF2 search for a saddle and its ends in our DFT code, with the learned potential PET-MAD choosing the steps (132 atoms): 1,551 s on 16 vCPUs (AMD EPYC).", "rev-vdW-DF2 relaxation of a slab in our DFT code (112 atoms): 81 s on 16 vCPUs (AMD EPYC).", "rev-vdW-DF2 single point on a slab in our DFT code, with a search for lower electronic states, 3 runs (112 to 132 atoms): 57 to 2,753 s each on 16 vCPUs (AMD EPYC, Intel Xeon).", "r²SCAN+rVV10 single point on a slab in our DFT code, with a search for lower electronic states, 2 runs (112 to 132 atoms): 225 to 245 s each on 16 vCPUs (AMD EPYC).", "optB88-vdW single point on a slab in our DFT code, with a search for lower electronic states, 2 runs (112 to 132 atoms): 57 to 75 s each on 16 vCPUs (AMD EPYC).", "RPBE single point on a slab in our DFT code, with a search for lower electronic states, 2 runs (112 to 132 atoms): 50 to 115 s each on 16 vCPUs (AMD EPYC, Intel Xeon).", "searches for saddles and their ends with a learned potential, and not DFT (132 atoms): 53 s on one shared H100.", "rev-vdW-DF2 force constants of an adsorbate by finite differences in our DFT code, 4 runs (132 atoms): 767 to 4,305 s each on 16 vCPUs (AMD EPYC, Intel Xeon)."]}